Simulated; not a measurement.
{"formula": "Pd(AsF6)2", "space_group": "P-1", "property": "large polarons", "method": {"name": "r²SCAN+rVV10, by Fröhlich's model and Feynman's solution of it, from the band masses, the Born charges and the vibrations at Γ, with the response to a field in r²SCAN", "program": "dft", "known_error": "In our tests on six simple semiconductors and halides, the electrons' coupling lay within 20% of the value that follows from measurements in five (listed by Devreese, arXiv:cond-mat/0004497) and was half of it in CuCl (whose measured phonon we took from memory), and holes, edges of d or f bands and compounds of Pb, Bi or Po weren't tested."}, "notes": ["Spin–orbit coupling is left out. Where an edge is made of the levels of As, other than s levels, it can change that carrier's mass severalfold, and the other values change with the mass.", "Masses are in electron masses, at the polar phonons' energy from each band edge, and α is the Fröhlich coupling. The model leaves out short-range forces, which can trap a carrier whatever its α.", "Here k is in the reciprocal vectors of the cell that is given.", "The remaining notes are on the crystal's structure and ground state.", "A crystal with this formula and space group has been made, but this one began from another, predicted structure, and needn't have the same arrangement of atoms."], "caution": "Some of these results are doubtful; see the notes after them.", "structure": {"cell": {"a": 5.056, "b": 5.065, "c": 8.264, "alpha": 86.21, "beta": 76.09, "gamma": 68.38}, "sites": [["Pd", "1a", 0, 0, 0], ["As", "2i", 0.4746, 0.7658, 0.2693], ["F", "2i", 0.2821, 0.2011, 0.9362], ["F", "2i", 0.238, 0.7152, 0.4391], ["F", "2i", 0.2898, 0.1808, 0.6335], ["F", "2i", 0.26, 0.7094, 0.1282], ["F", "2i", 0.2783, 0.1189, 0.2596], ["F", "2i", 0.3293, 0.59, 0.7641]], "relaxed_in": "r²SCAN+rVV10", "starting_structure": "a guess, made by putting other elements into another crystal's structure, and relaxing or resizing it with learned potentials"}, "values": {"electron_frohlich_coupling": null, "electron_polaron_binding_meV": null, "electron_polaron_mass_m_e": null, "hole_frohlich_coupling": 16.6, "hole_polaron_binding_meV": null, "hole_polaron_mass_m_e": null, "mean_longitudinal_polar_phonon_meV": 56}, "ground_state": {"method": "r²SCAN+rVV10", "program": "dft", "energy_above_hull_meV_per_atom": 46, "magnetic_order": "none"}, "notes_on_the_results": {"notes": ["ε∞ is 2.43 and ε₀ is 4.18, and 1/ε∞ − 1/ε₀, as a mean over directions, is 0.169. The longitudinal polar modes that screen most lie between 43 and 96 meV.", "Electrons, at the zone-boundary point k = (0.5, 0.5, 0): the conductivity mass is 6.2, and α uses ⟨√m⟩² = 11. Summed over the polar modes, α is 8.82, and with a mean phonon of 55 meV the length √(ħ/2mω) is 2.5 Å. The polaron is bound by 613 meV, and its mass is 4900. With the band's anisotropy, the coupling is taken to add to the polaron's mass as α = 14.96 would in a round band. By direction and band, the masses run from about 2.2 to 89 or more, so one mass stands for them only roughly. The polaron's binding and mass are unsure, since so strongly coupled a carrier may well trap itself and hop, which a large polaron's model doesn't describe. None of these numbers for the electrons counts as a value, since in r²SCAN+rVV10 another valley at a point near k = (0.5, 0.36, −0.12), or a flat stretch of the band, lies within 0.05 eV of their edge, and the model leaves that out.", "Holes, at the zone-boundary point k = (0.5, 0.5, 0.5): the conductivity mass is 21, and α uses ⟨√m⟩² = 36. Summed over the polar modes, α is 16.65, and with a mean phonon of 56 meV the length √(ħ/2mω) is 1.4 Å. The polaron is bound by 1810 meV, and its mass is 150000. With the band's anisotropy, the coupling is taken to add to the polaron's mass as α = 25.12 would in a round band. By direction and band, the masses run from about 8.0 to 250 or more, so one mass stands for them only roughly. The polaron's binding and mass count as no value, since so strongly coupled a carrier may well trap itself and hop, which a large polaron's model doesn't describe.", "With so narrow a calculated gap, ε∞ and a light band's mass can be far off, and the polarons' values with them.", "The remaining notes are on the crystal's structure and ground state.", "The crystal lies 46 meV per atom above another structure of this formula, one from our own calculations in space group P-1 too, with much the same sites but 4% smaller in volume.", "In our tests on compounds of Rh, Ir, Pd, Pt or Au with oxygen or a halogen, so narrow a gap in r²SCAN+rVV10 was typically 45 to 65% narrower than HSE06's, which may itself be too wide."]}, "run_times": {"this_property": ["r²SCAN+rVV10 finite-difference Γ-point phonons with their ground state (15 atoms, 120 k-points): 2.9 min on 16 vCPUs (AMD EPYC).", "r²SCAN DFPT permittivity and Born charges with their ground state (15 atoms, 120 k-points, further k-points of its own for the field's response): 37 s on 16 vCPUs (Intel Xeon).", "r²SCAN+rVV10 single point with band energies, 6 runs (15 atoms, 120 k-points): from 7 s (bands at 15 k-points) to 35 s (bands at 189 k-points) on 16 vCPUs, summing to 98 s.", "Together these used 82 vCPU-minutes."]}}